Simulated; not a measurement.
{"formula": "La4FeSn8", "space_group": "Pmm2", "property": "Bader charges", "method": {"name": "r²SCAN, with Bader's analysis of the density", "program": "our DFT code", "known_error": "In our tests on over 100 crystals, our DFT code's and VASP's mean charges of an element differed by 0.01 e in the median, and by about 0.3 e at most, in perchlorates, where our DFT code's match a calculation with all the electrons."}, "notes": ["Sites are numbered by element in the order of the structure's list, and are given only where an element's atoms differ by 0.05 e or more.", "A Bader charge is not an oxidation state: in a salt it's usually smaller, and in an alloy it also counts how the atoms share the space.", "Our own script averages the atoms' charges, and gives any maximum of the density on a bond between two like atoms of a non-metal or metalloid to those atoms.", "Electrons between the atoms, as in an electride, count as an atom's unless the density has a maximum there.", "The values leave out spin–orbit coupling.", "The remaining notes are on the crystal's structure and ground state.", "r²SCAN puts the magnetic metals Cr, Fe and Co too low in energy beside many of their compounds, so one that has been made can seem unstable, most of all where that element is among its competing phases.", "r²SCAN can give a metal moments that are too large, or that the real one lacks, and can choose the wrong order."], "values": {"mean_charges_e": {"La": 1.4, "Fe": -0.15, "Sn": -0.68}, "charges_of_unlike_sites_e": {"La1": 1.4, "La2": 1.36, "La3": 1.39, "La4": 1.47, "Sn1": -0.54, "Sn2": -0.99, "Sn3": -0.82, "Sn4": -0.51, "Sn5": -0.72, "Sn6": -0.48, "Sn7": -0.86, "Sn8": -0.55}, "mean_basin_volumes_Å3": {"La": 24.3, "Fe": 16.4, "Sn": 32.0}}, "structure": {"cell": {"a": 4.504, "b": 4.633, "c": 17.727}, "sites": [["La", "1a", 0, 0, 0], ["La", "1b", 0, 0.5, 0.4984], ["La", "1c", 0.5, 0, 0.2067], ["La", "1d", 0.5, 0.5, 0.7074], ["Fe", "1a", 0, 0, 0.7918], ["Sn", "1a", 0, 0, 0.3559], ["Sn", "1a", 0, 0, 0.6467], ["Sn", "1b", 0, 0.5, 0.1595], ["Sn", "1b", 0, 0.5, 0.8605], ["Sn", "1c", 0.5, 0, 0.5387], ["Sn", "1c", 0.5, 0, 0.8624], ["Sn", "1d", 0.5, 0.5, 0.0512], ["Sn", "1d", 0.5, 0.5, 0.349]], "relaxed_in": "r²SCAN", "starting_structure": "a calculated one from the Alexandria database"}, "ground_state": {"method": "r²SCAN", "program": "our DFT code", "energy_above_hull_meV_per_atom": 39, "magnetic_order": "antiferromagnetic"}, "run_times": {"this_property": ["Our DFT code, r²SCAN single point with Bader charges (26 atoms, 112 k-points, spin-polarised): 2.1 min on 16 vCPUs (AMD EPYC)."]}}